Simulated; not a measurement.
{"formula": "YbBr2", "space_group": "Pbca", "property": "Bader charges", "method": {"name": "r²SCAN+rVV10, with Bader's analysis of the density", "program": "our DFT code", "known_error": "In our tests on over 100 crystals, our DFT code's and VASP's mean charges of an element differed by 0.01 e in the median, and by about 0.3 e at most, in perchlorates, where our DFT code's match a calculation with all the electrons."}, "notes": ["A Bader charge is not an oxidation state: in a salt it's usually smaller, and in an alloy it also counts how the atoms share the space.", "Our own script averages the atoms' charges, and gives any maximum of the density on a bond between two like atoms of a non-metal or metalloid to those atoms.", "The values leave out spin–orbit coupling.", "The remaining notes are on the crystal's structure and ground state.", "A real form can lie above another if it is made at high pressure or temperature. DFT can also misrank two forms, as r²SCAN puts rutile above anatase, and hcp Co above bcc.", "r²SCAN binds trivalent Yb too weakly, by about 0.6 eV for each Yb atom beyond its usual error, and divalent YbCl₂ by 0.4, in our tests against measurement.", "r²SCAN puts ytterbium's filled 4f states too high, so the real gap may be much wider than r²SCAN's.", "With spin–orbit coupling a gap in r²SCAN+rVV10 is usually too narrow, so it needn't be nearer the real one than the gap without."], "caution": "The crystal's structure or ground state is in some doubt; see the notes after the results.", "structure": {"cell": {"a": 6.985, "b": 13.496, "c": 7.279}, "sites": [["Yb", "8c", 0.223, 0.1097, 0.0517], ["Br", "8c", 0.0068, 0.0346, 0.7316], ["Br", "8c", 0.1615, 0.7039, 0.3918]], "relaxed_in": "r²SCAN+rVV10", "starting_structure": "a calculated one from the Materials Project"}, "values": {"mean_charges_e": {"Yb": 1.56, "Br": -0.78}, "mean_basin_volumes_Å3": {"Yb": 17.2, "Br": 34.3}}, "ground_state": {"method": "r²SCAN+rVV10", "program": "our DFT code", "energy_above_hull_meV_per_atom": 11, "magnetic_order": "none"}, "notes_on_the_results": {"notes": ["The remaining notes are on the crystal's structure and ground state.", "The crystal lies 11 meV per atom above another structure of this formula, one built by analogy with a form of YbI₂, in space group P-3m1.", "The ground state's band edges weren't searched for again with spin–orbit coupling, so its gap with that may be too wide."]}, "run_times": {"this_property": ["Our DFT code, r²SCAN+rVV10 single point with Bader charges (24 atoms, 64 k-points): 33 s on 16 vCPUs (AMD EPYC)."]}}